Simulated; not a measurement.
{"formula": "Sm2Ti2O5S2", "space_group": "I4/mmm", "property": "Bader charges", "method": {"name": "r²SCAN, with Bader's analysis of the density", "program": "our DFT code", "known_error": "In our tests on ten compounds of lanthanides with 4f in the core, our DFT code's charge on the lanthanide was 0.03 to 0.08 e higher than VASP's, and no other element's differed by more."}, "notes": ["Sites are numbered by element in the order of the structure's list, and are given only where an element's atoms differ by 0.05 e or more.", "A Bader charge is not an oxidation state: in a salt it's usually smaller, and in an alloy it also counts how the atoms share the space.", "Our own script averages the atoms' charges, and gives any maximum of the density on a bond between two like atoms of a non-metal or metalloid to those atoms.", "The remaining notes are on the crystal's structure and ground state.", "Sm is calculated as trivalent, with its 4f electrons held in the core, so their moment and levels are left out. Its PAW file is pslibrary's, regenerated with an added f projector that was set by agreement with VASP.", "Sm's empty 4f level may really lie below the conduction band, and narrow the gap.", "The gap in r²SCAN is typically 20 to 30% too narrow, by our tests."], "structure": {"cell": {"a": 3.816, "c": 23.136}, "sites": [["Sm", "4e", 0, 0, 0.3344], ["Ti", "4e", 0, 0, 0.0776], ["O", "2a", 0, 0, 0], ["O", "8g", 0, 0.5, 0.0972], ["S", "4e", 0, 0, 0.2038]], "relaxed_in": "r²SCAN", "starting_structure": "a measured one from the Crystallography Open Database"}, "values": {"mean_charges_e": {"Sm": 2.06, "Ti": 2.33, "O": -1.24, "S": -1.29}, "charges_of_unlike_sites_e": {"O1": -1.08, "O2": -1.28}, "mean_basin_volumes_Å3": {"Sm": 15.1, "Ti": 7.4, "O": 14.6, "S": 23.7}}, "ground_state": {"method": "r²SCAN", "program": "our DFT code", "energy_above_hull_meV_per_atom": 0, "magnetic_order_without_4f_moments": "none"}, "run_times": {"this_property": ["Our DFT code, r²SCAN single point with Bader charges (11 atoms, 256 k-points): 15 s on 4 vCPUs (AMD EPYC)."]}}